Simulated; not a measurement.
{"formula": "La4AgAu3", "space_group": "Pmm2", "property": "Bader charges", "method": {"name": "r²SCAN, with Bader's analysis of the density", "program": "our DFT code", "known_error": "In our tests on over 100 crystals, our DFT code's and VASP's mean charges of an element differed by 0.01 e in the median, and by about 0.3 e at most, in perchlorates, where our DFT code's match a calculation with all the electrons."}, "notes": ["Sites are numbered by element in the order of the structure's list, and are given only where an element's atoms differ by 0.05 e or more.", "A Bader charge is not an oxidation state: in a salt it's usually smaller, and in an alloy it also counts how the atoms share the space.", "Our own script averages the atoms' charges, and gives any maximum of the density on a bond between two like atoms of a non-metal or metalloid to those atoms.", "Electrons between the atoms, as in an electride, count as an atom's unless the density has a maximum there.", "The values leave out spin–orbit coupling."], "structure": {"cell": {"a": 4, "b": 4.832, "c": 11.572}, "sites": [["La", "1a", 0, 0, 0], ["La", "1b", 0, 0.5, 0.2663], ["La", "1c", 0.5, 0, 0.493], ["La", "1d", 0.5, 0.5, 0.7676], ["Ag", "1a", 0, 0, 0.7126], ["Au", "1b", 0, 0.5, 0.5482], ["Au", "1c", 0.5, 0, 0.219], ["Au", "1d", 0.5, 0.5, 0.0451]], "relaxed_in": "r²SCAN", "starting_structure": "a calculated one from the Alexandria database"}, "values": {"mean_charges_e": {"La": 1.45, "Ag": -1.2, "Au": -1.54}, "charges_of_unlike_sites_e": {"La1": 1.46, "La2": 1.49, "La3": 1.46, "La4": 1.4, "Au1": -1.59, "Au2": -1.52, "Au3": -1.51}, "mean_basin_volumes_Å3": {"La": 24.4, "Ag": 29.8, "Au": 32.1}}, "ground_state": {"method": "r²SCAN", "program": "our DFT code", "energy_above_hull_meV_per_atom": 2, "magnetic_order": "none"}, "run_times": {"this_property": ["Our DFT code, r²SCAN single point with Bader charges (8 atoms, 378 k-points): 57 s on 4 vCPUs (AMD EPYC)."]}}